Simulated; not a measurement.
{"formula": "K5YbMo4O16", "space_group": "C2/c", "property": "electric field gradients and quadrupole couplings", "method": {"name": "r²SCAN", "program": "dft", "known_error": "In our tests on 74 crystals, none a known magnet or with a U, 83 quadrupole couplings lay typically 10% from the measured ones, but small ones can be far off, and in four salts with nearly degenerate d orbitals Fe's Mössbauer splittings were mostly 1.6 to 3 times too large."}, "notes": ["The gradients are for atoms at rest. Vzz is the tensor's principal value of largest size. A coupling is the size of eQVzz/h, for the isotope's tabulated quadrupole moment Q (Stone, IAEA, INDC(NDS)-0833, 2021). A site's number counts its element's sites in the structure's order.", "Spin–orbit coupling is left out, which can move the gradients at and beside Yb. In our tests it moved some heavy elements' by next to nothing, and Bi's in Bi₂Se₃ by over half.", "The gradients are those of the magnetic state, whose order, uneven filling of the orbitals or slight distortion can give a site a gradient or an asymmetry that the structure's symmetry forbids. Where it makes a site's atoms differ, the largest is given. An NQR line leaves out the hyperfine field of that order, which would split it.", "The remaining notes are on the crystal's structure and ground state.", "r²SCAN binds trivalent Yb too weakly, by about 0.6 eV for each Yb atom beyond its usual error, and divalent YbCl₂ by 0.4, in our tests against measurement. It also puts Yb's filled 4f levels too high, which narrows the gap of a compound of divalent Yb or closes it.", "Beside the open 4f shell of trivalent Ce, Eu or Yb, the gap in r²SCAN usually opens at the 4f levels, and was 4 to 8 times too narrow in our tests on five oxides.", "With spin–orbit coupling a gap in r²SCAN is usually too narrow, so it needn't be nearer the real one than the gap without.", "r²SCAN can choose the wrong magnetic order, or give one to a crystal that really has none."], "caution": "Some of these results are doubtful; see the notes after them.", "values": {"sites": {"K1": {"Vzz_1e21_V_per_m2": 1.86, "asymmetry": 0.37, "Vzz_axis": "at 71° to its shortest bond (to O)", "isotope": "39K", "quadrupole_coupling_size_MHz": 2.71, "highest_NQR_line_MHz": 1.38}, "K2": {"Vzz_1e21_V_per_m2": -2.62, "asymmetry": 0.1, "Vzz_axis": "at 12° to its shortest bond (to O)", "isotope": "39K", "quadrupole_coupling_size_MHz": 3.83, "highest_NQR_line_MHz": 1.92}, "K3": {"Vzz_1e21_V_per_m2": 2.21, "asymmetry": 0.98, "isotope": "39K", "quadrupole_coupling_size_MHz": 3.22, "highest_NQR_line_MHz": 1.85}, "Yb": {"Vzz_1e21_V_per_m2": null}, "Mo1": {"Vzz_1e21_V_per_m2": -4.42, "asymmetry": 0.5, "isotope": "95Mo", "quadrupole_coupling_size_MHz": 2.35, "highest_NQR_line_MHz": 0.675}, "Mo2": {"Vzz_1e21_V_per_m2": -4.28, "asymmetry": 0.31, "isotope": "95Mo", "quadrupole_coupling_size_MHz": 2.28, "highest_NQR_line_MHz": 0.671}, "O1": {"Vzz_1e21_V_per_m2": 1.22, "asymmetry": 0.74, "isotope": "17O", "quadrupole_coupling_size_MHz": 0.753, "highest_NQR_line_MHz": 0.208}, "O2": {"Vzz_1e21_V_per_m2": -1.45, "asymmetry": 0.23, "isotope": "17O", "quadrupole_coupling_size_MHz": 0.9, "highest_NQR_line_MHz": 0.267}, "O3": {"Vzz_1e21_V_per_m2": 2.29, "asymmetry": 0.2, "isotope": "17O", "quadrupole_coupling_size_MHz": 1.42, "highest_NQR_line_MHz": 0.422}, "O4": {"Vzz_1e21_V_per_m2": 2.28, "asymmetry": 0.4, "isotope": "17O", "quadrupole_coupling_size_MHz": 1.41, "highest_NQR_line_MHz": 0.411}, "O5": {"Vzz_1e21_V_per_m2": 2.78, "asymmetry": 0.24, "isotope": "17O", "quadrupole_coupling_size_MHz": 1.72, "highest_NQR_line_MHz": 0.51}, "O6": {"Vzz_1e21_V_per_m2": -1.89, "asymmetry": 0.76, "isotope": "17O", "quadrupole_coupling_size_MHz": 1.17, "highest_NQR_line_MHz": 0.322}, "O7": {"Vzz_1e21_V_per_m2": -1.88, "asymmetry": 0.65, "isotope": "17O", "quadrupole_coupling_size_MHz": 1.16, "highest_NQR_line_MHz": 0.326}, "O8": {"Vzz_1e21_V_per_m2": -1.26, "asymmetry": 0.83, "isotope": "17O", "quadrupole_coupling_size_MHz": 0.779, "highest_NQR_line_MHz": 0.212}}}, "structure": {"cell": {"a": 14.778, "b": 12.116, "c": 10.572, "beta": 114.32}, "sites": [["K", "4e", 0, 0.1075, 0.25], ["K", "8f", 0.2058, 0.3718, 0.5675], ["K", "8f", 0.2169, 0.0997, 0.063], ["Yb", "4e", 0, 0.6157, 0.25], ["Mo", "8f", 0.0903, 0.3646, 0.1375], ["Mo", "8f", 0.104, 0.1334, 0.6561], ["O", "8f", 0.0207, 0.0957, 0.9223], ["O", "8f", 0.0277, 0.3151, 0.4005], ["O", "8f", 0.1085, 0.4896, 0.2374], ["O", "8f", 0.0985, 0.3971, 0.9761], ["O", "8f", 0.1095, 0.2702, 0.7315], ["O", "8f", 0.1546, 0.1303, 0.5322], ["O", "8f", 0.1691, 0.0338, 0.7833], ["O", "8f", 0.1744, 0.2601, 0.2241]], "relaxed_in": "r²SCAN", "starting_structure": "a measured one from the Crystallography Open Database"}, "ground_state": {"method": "r²SCAN", "program": "dft", "energy_above_hull_meV_per_atom": 0, "magnetic_order": "ferromagnetic", "kind_of_order_is_decided_in_this_method": false}, "notes_on_the_results": {"notes": ["In 10²¹ V/m², Vzz comes out as −12.9 (asymmetry 0.60) at Yb. That isn't given as a value, since the f shell may be partly filled, and this calculation can't be relied on for which of its orbitals are filled.", "Where the asymmetry is near 1, Vzz's sign and axis say little.", "The remaining notes are on the crystal's structure and ground state.", "The magnetic order is undecided, since the lowest states are too close to rank with confidence.", "The ground state's band edges weren't searched for again with spin–orbit coupling, so its gap with that may be too wide."]}, "run_times": {"this_property": ["r²SCAN single point with electric field gradients (52 atoms, 48 k-points, spin-polarised): 3.6 min on 16 vCPUs (AMD EPYC)."]}}